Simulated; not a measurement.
{"formula": "GeSe2", "space_group": "I-42d", "property": "a dopant's or impurity's charge states, levels and formation energy", "of": {"defect": "W on Ge's site"}, "series": ["Guests on Ge's site in GeSe2 (I-42d)", "W on Ge's site in different crystals"], "results": {"r²SCAN+rVV10": {"method": {"name": "r²SCAN+rVV10 supercell at one k-point, searched from several starting structures in PBEsol, corrected for its size, and set against HSE06's band edges, with the energies of the states that are stable or nearly so from a larger supercell of 96 atoms", "program": "VASP 6.6.1 for the supercells and the alignment of the band edges, and our DFT code for the host's permittivities, gap in HSE06 and competing phases, with our own scripts for the search, the relaxations and the size correction", "known_error": "As it's run here, against 33 measured levels of 4d and 5d metals on a site (21 in Si or Ge), this method was 0.18 eV off on average, or 14% of the gap (35% at worst), and mostly too high, where guessing mid-gap is 26% off. Any that it didn't find in the gap (5) count as at its edge. That passed our mark. The tests of the method as it's run here weren't blind: the calculation, and our rules for which values count, were refined after results on those cases had been seen, though nothing was fitted to them. Formation energies were checked only for 8 interstitial 3d metals in Si, and were 0.43 eV (16%) from measured ones on average, and mostly too low.", "formation_energies": "They are VASP's, all lowered by 0.02 eV, which is our DFT code's difference from it on single points at a charge of 0, each with its own elements. That is because VASP's PAW files here are lighter."}, "values": {"host_band_gap_in_HSE06_eV": 2.38, "stable_charges": [2, 1, 0, -2], "further_charges_may_be_stable": true, "transition_levels": [{"charges": "+2/+1", "above_valence_band_eV": 0.21, "below_conduction_band_eV": 2.17}, {"charges": "+1/0", "above_valence_band_eV": 1.0, "below_conduction_band_eV": 1.38}, {"charges": "0/-2", "above_valence_band_eV": 1.74, "below_conduction_band_eV": 0.64}], "formation_energy_with_fermi_level_at_valence_band_top_eV": {"+2": 1.02, "+1": 1.23, "0": 2.23, "-1": 3.97, "-2": 5.71, "-3": 8.13, "-4": 10.7}, "formation_energy_with_fermi_level_in_mid_gap_eV": 2.23, "growth_for_these_energies": {"favours_the_defect": "most", "chemical_potentials_from_elements_at_0_K_eV": {"W": -1.83, "Ge": -0.9}, "in_equilibrium_with": ["solid WSe₂ from the Materials Project"]}, "unpaired_electrons": {"+2": 0, "+1": 1, "0": 0, "-2": null}, "capture_of_a_carrier": {"charge_before": 1, "captures": "electron", "zero_phonon_line_eV": 1.38, "relaxation_energy_eV": 0.15, "mean_phonon_energy_meV": 27, "huang_rhys_factor": 5.4, "classical_barrier_to_nonradiative_capture_eV": 2.57, "emission_peak_if_radiative_eV": 1.23, "emission_width_at_300_K_eV": 0.21}}, "bader_charges": {"method": "Bader's partition of r²SCAN+rVV10's density in our DFT code, on VASP's structures and spins, in units of e. They are usually much smaller than formal charges.", "by_the_cell's_charge": {"+2": {"guest": 1.47, "atom_that_it_replaces": 1.01, "nearest_neighbours": [{"element": "Se", "count": 4, "mean_charge": -0.45, "in_the_perfect_crystal": -0.5}]}, "+1": {"guest": 1.4, "atom_that_it_replaces": 1.01, "nearest_neighbours": [{"element": "Se", "count": 4, "mean_charge": -0.49, "in_the_perfect_crystal": -0.5}]}, "0": {"guest": 1.3, "atom_that_it_replaces": 1.01, "nearest_neighbours": [{"element": "Se", "count": 4, "mean_charge": -0.51, "in_the_perfect_crystal": -0.5}]}, "−2": {"guest": 1.3, "atom_that_it_replaces": 1.01, "nearest_neighbours": [{"element": "Se", "count": 5, "mean_charge": -0.55, "in_the_perfect_crystal": -0.5}]}}}, "second_code": {"method": "Our DFT code repeated the stable states in r²SCAN+rVV10 as single points on VASP's structures and spins, with its own PAW files and its own energies of the elements. It then searched each for a lower electronic state, with the spin free and the atoms held. The structures, the band edges, any change in a larger supercell and any hydrogen-like estimate are taken from the first calculation, so those aren't checked.", "levels_above_valence_band": {"(+2/+1)": {"VASP_eV": 0.21, "dft_eV": 0.2, "difference_as_percent_of_the_gap": -0.3}, "(+1/0)": {"VASP_eV": 1.0, "dft_eV": 1.01, "difference_as_percent_of_the_gap": 0.3}, "(0/−2)": {"VASP_eV": 1.74, "dft_eV": 1.73, "difference_as_percent_of_the_gap": -0.3}}, "formation_energy_from_the_elements_in_mid_gap": {"VASP_eV": 1.31, "dft_eV": 1.3, "difference_as_percent": -1.3}, "search_by_charge": {"+2": "It found no state more than 0.05 eV lower.", "+1": "It found no state more than 0.05 eV lower.", "0": "It found no state more than 0.05 eV lower.", "−2": "It found no state more than 0.05 eV lower."}}, "g0w0": {"method": "Our DFT code ran G₀W₀ from r²SCAN, without spin–orbit coupling, on the host's own cell, with a k-mesh of 4×4×4, and on the defect's closed shells, with the supercell's 48 sites and one k-point. A closed shell's quasiparticle gives the level with the atoms held, and our own code corrects that for the cell's size, taking its charge as a point. VASP's energy of the relaxation that follows is added where an electron leaves, and subtracted where one arrives. A level that takes several electrons at once is the mean of its steps. These levels weren't converged in the cell's size or checked against measurements, and a d or f level can depend strongly on the functional from which G₀W₀ starts.", "host's_gap_eV": 2.7, "levels": {"(+2/+1)": {"r²SCAN+rVV10's_level_as_percent_of_HSE06's_gap": 9, "G₀W₀'s_level_above_its_valence_band_eV": 0.31, "as_percent_of_its_gap": 11, "steps": [{"from_charge": 2, "to_charge": 1, "G₀W₀'s_level_with_the_atoms_held_eV": 0.44, "r²SCAN+rVV10's_relaxation_energy_eV": 0.14, "change_in_a_larger_supercell_eV": 0.01}]}, "(+1/0)": {"r²SCAN+rVV10's_level_as_percent_of_HSE06's_gap": 42, "G₀W₀'s_level_above_its_valence_band_eV": 1.17, "as_percent_of_its_gap": 43, "steps": [{"from_charge": 0, "to_charge": 1, "G₀W₀'s_level_with_the_atoms_held_eV": 1.06, "r²SCAN+rVV10's_relaxation_energy_eV": 0.12, "change_in_a_larger_supercell_eV": -0.02}]}, "(0/−2)": {"r²SCAN+rVV10's_level_as_percent_of_HSE06's_gap": 73, "G₀W₀'s_level_above_its_valence_band_eV": 1.98, "as_percent_of_its_gap": 73, "steps": [{"from_charge": 0, "to_charge": -1, "G₀W₀'s_level_with_the_atoms_held_eV": 2.32, "r²SCAN+rVV10's_relaxation_energy_eV": 0.37, "change_in_a_larger_supercell_eV": 0.06}, {"from_charge": -2, "to_charge": -1, "G₀W₀'s_level_with_the_atoms_held_eV": 1.89, "r²SCAN+rVV10's_relaxation_energy_eV": 0.16, "change_in_a_larger_supercell_eV": -0.09}]}}}}, "HSE06": {"method": {"name": "HSE06 supercell at one k-point, with the atoms relaxed from where r²SCAN+rVV10 left them after a search in PBEsol, and also from where the other hybrid did, and corrected for its size, with r²SCAN+rVV10's changes of energy in a larger supercell of 96 atoms", "program": "Our DFT code, after the semilocal runs in VASP 6.6.1, with our own scripts for the search, the relaxations and the size correction", "known_error": "As it's run here, against 33 measured levels of 4d and 5d metals on a site (21 in Si or Ge), this method was 0.12 eV off on average, or 10% of the gap (32% at worst), and mostly too high, where guessing mid-gap is 26% off. Any that it didn't find in the gap (6) count as at its edge. That passed our mark. The tests of the method as it's run here weren't blind: the calculation, and our rules for which values count, were refined after results on those cases had been seen, though nothing was fitted to them."}, "values": {"host_band_gap_eV": 2.45, "stable_charges": [2, 1, 0, -2], "further_charges_may_be_stable": true, "transition_levels": [{"charges": "+2/+1", "above_valence_band_eV": 0.09, "below_conduction_band_eV": 2.36}, {"charges": "+1/0", "above_valence_band_eV": 1.03, "below_conduction_band_eV": 1.42}, {"charges": "0/-2", "above_valence_band_eV": 1.78, "below_conduction_band_eV": 0.67}], "capture_of_a_carrier": {"charge_before": 1, "captures": "electron", "zero_phonon_line_eV": 1.42, "relaxation_energy_eV": 0.14, "mean_phonon_energy_meV": null, "huang_rhys_factor": null, "classical_barrier_to_nonradiative_capture_eV": null, "emission_peak_if_radiative_eV": 1.28, "emission_width_at_300_K_eV": 0.2}}}, "DD-RSH-CAM": {"method": {"name": "DD-RSH-CAM supercell at one k-point, with the atoms relaxed from where r²SCAN+rVV10 left them after a search in PBEsol, and corrected for its size, with r²SCAN+rVV10's changes of energy in a larger supercell of 96 atoms", "program": "Our DFT code, after the semilocal runs in VASP 6.6.1, with our own scripts for the search, the relaxations and the size correction", "known_error": "As it's run here, against 31 measured levels of 4d and 5d metals on a site (21 in Si or Ge), this method was 0.17 eV off on average, or 13% of the gap (32% at worst), and mostly too high, where guessing mid-gap is 25% off. Any that it didn't find in the gap (6) count as at its edge. That passed our mark. It gave no value for 2 more. The tests of the method as it's run here weren't blind: the calculation, and our rules for which values count, were refined after results on those cases had been seen, though nothing was fitted to them."}, "values": {"host_band_gap_eV": 2.85, "stable_charges": [2, 1, 0, -2], "transition_levels": [{"charges": "+2/+1", "above_valence_band_eV": 0.18, "below_conduction_band_eV": 2.67}, {"charges": "+1/0", "above_valence_band_eV": 1.2, "below_conduction_band_eV": 1.65}, {"charges": "0/-2", "above_valence_band_eV": 2.0, "below_conduction_band_eV": 0.85}], "capture_of_a_carrier": {"charge_before": 1, "captures": "electron", "zero_phonon_line_eV": 1.65, "relaxation_energy_eV": 0.31, "mean_phonon_energy_meV": 26, "huang_rhys_factor": 11.8, "classical_barrier_to_nonradiative_capture_eV": 1.44, "emission_peak_if_radiative_eV": 1.34, "emission_width_at_300_K_eV": 0.31}, "further_charges_may_be_stable": true}}}, "agreement": "The functionals r²SCAN+rVV10, HSE06 and DD-RSH-CAM agree that this defect can turn positive (a donor level) or negative (an acceptor level), and that it is stable at a charge of +2, +1, 0 and −2. A level counts here however deep it is, and needn't dope the crystal. Further charges may be stable in each. Of the levels that can be compared, (+2/+1) differs most: r²SCAN+rVV10, HSE06 and DD-RSH-CAM put it 9%, 4% and 6% of the way up their gaps, and differ by 5% of the gap. These results aren't independent: the hybrids start from r²SCAN+rVV10's structures and spins, or from each other's, and try no other charge, and r²SCAN+rVV10 takes HSE06's band edges. At a charge of 0 their spins differ, with a net moment of 0 μB in r²SCAN+rVV10, 0 μB in HSE06 and 2 μB in DD-RSH-CAM. At a charge of −2 their spins differ, with a net moment of 0 μB in r²SCAN+rVV10, 2 μB in HSE06 and 2 μB in DD-RSH-CAM.", "formation_energy_from_the_elements_in_mid_gap": {"about": "The guest comes from its element at 0 K, and any atom that it replaces returns to its own, so no compound limits their chemical potentials. The Fermi level is in the middle of HSE06's gap, and each method has its own lowest charge there. The elements have r²SCAN's structures and magnetic orders in each method, but for weak moments and moves worth under 0.05 eV, and any change that r²SCAN found in a larger supercell is added in each. Unless it's noted otherwise, the r²SCAN and rev-vdW-DF2 values are VASP's, shifted by our DFT code's difference from it on single points in r²SCAN. The HSE06 value comes from the same code and supercells as its levels, with no dispersion forces. The rev-vdW-DF2 value comes from single points in VASP on r²SCAN's structures and spins, at each charge within 0.5 eV of the lowest in r²SCAN. HSE06's and rev-vdW-DF2's formation energies haven't been checked against measurements. HSE06's value rests on elemental W, and a hybrid is poorly suited to a metal with partly filled d bands.", "r²SCAN+rVV10": {"program": "VASP, shifted towards our DFT code", "charge": 0, "energy_eV": 1.3}, "HSE06": {"program": "our DFT code", "charge": 0, "energy_eV": 1.45, "by_charge_with_fermi_level_at_valence_band_top_eV": {"+2": 0.34, "+1": 0.42, "0": 1.45, "−2": 5.0}}, "rev-vdW-DF2": {"program": "VASP, shifted towards our DFT code", "charge": 0, "energy_eV": 1.21}, "agreement": {"on_the_sign": "they agree", "spread_eV": 0.24, "spread_as_percent_of_the_mean_size": 18}}, "explaining_quantities": {"about": "These are for the first supercell, and the charges that came out stable, except those whose energy is only an estimate. Each functional relaxes from the last one's structure, and stops once it's predicted to gain under 8 meV more (16 in r²SCAN, after its first step), so distances may be a few hundredths of an Å off its own minimum, or still the last one's. One k-point can split bonds that should be equal, by as much as 6% for a soft centre in a narrow gap, and so a splitting of that size doesn't show a real distortion. A guest's move off its site may be false too. Orbitals are Kohn–Sham ones at the supercell's one k-point, which misses the band edges, and count from that functional's own valence-band top with no correction for the cell's charge, so they aren't transition levels. The nearest atoms needn't all be bonded.", "host_band_edges_on_r²SCAN+rVV10's_structure_with_the_mean_potentials_aligned": {"r²SCAN+rVV10": {"valence_band_top_eV": 0.0, "conduction_band_bottom_eV": 1.8}, "HSE06": {"valence_band_top_eV": -0.28, "conduction_band_bottom_eV": 2.09}}, "host_static_permittivity_in_r²SCAN_principal_values": [9.4, 9.4, 10.5], "r²SCAN+rVV10": {"moments_and_shares": "within VASP's atomic spheres", "nearest_atoms_of_the_replaced_atom_Å": {"Se": [2.37, 2.37, 2.37, 2.37]}, "by_charge": {"+2": {"nearest_atoms_Å": {"Se": [2.34, 2.35, 2.35, 2.35]}, "guest_off_its_site_Å": 0.02, "largest_move_of_a_host_atom_Å": 0.16, "the_cell's_moment_μB": 0, "highest_filled_orbital": {"eV": -0.21, "percent_on_the_guest": 1}, "lowest_empty_orbital": {"eV": 0.46, "percent_on_the_guest": 47}}, "+1": {"nearest_atoms_Å": {"Se": [2.36, 2.36, 2.36, 2.36]}, "guest_off_its_site_Å": 0.01, "largest_move_of_a_host_atom_Å": 0.12, "the_cell's_moment_μB": 1, "moment_on_the_guest_μB": 0.69, "highest_filled_orbital": {"eV": 0.23, "percent_on_the_guest": 42}, "lowest_empty_orbital": {"eV": 0.98, "percent_on_the_guest": 51}}, "0": {"nearest_atoms_Å": {"Se": [2.35, 2.36, 2.36, 2.36]}, "guest_off_its_site_Å": 0.01, "largest_move_of_a_host_atom_Å": 0.1, "the_cell's_moment_μB": 0, "highest_filled_orbital": {"eV": 0.81, "percent_on_the_guest": 51}, "lowest_empty_orbital": {"eV": 1.55, "percent_on_the_guest": 57}}, "-2": {"is_settled": false, "nearest_atoms_Å": {"Se": [2.37, 2.41, 2.43, 2.52, 2.52]}, "guest_off_its_site_Å": 0.37, "largest_move_of_a_host_atom_Å": 1.33, "the_cell's_moment_μB": 0, "highest_filled_orbital": {"eV": 0.98, "percent_on_the_guest": 52}, "lowest_empty_orbital": {"eV": 1.65, "percent_on_the_guest": 44}}}}, "HSE06": {"moments_and_shares": "Hirshfeld's and Voronoi's, in our DFT code", "nearest_atoms_of_the_replaced_atom_Å": {"Se": [2.36, 2.36, 2.36, 2.36]}, "by_charge": {"+2": {"nearest_atoms_Å": {"Se": [2.32, 2.33, 2.33, 2.33]}, "guest_off_its_site_Å": 0.02, "largest_move_of_a_host_atom_Å": 0.17, "the_cell's_moment_μB": 0, "highest_filled_orbital": {"eV": -0.24, "percent_on_the_guest": 0}, "lowest_empty_orbital": {"eV": 0.89, "percent_on_the_guest": 35}}, "+1": {"nearest_atoms_Å": {"Se": [2.35, 2.35, 2.35, 2.35]}, "guest_off_its_site_Å": 0.01, "largest_move_of_a_host_atom_Å": 0.11, "the_cell's_moment_μB": 1, "moment_on_the_guest_μB": 0.68, "highest_filled_orbital": {"eV": 0.2, "percent_on_the_guest": 28}, "lowest_empty_orbital": {"eV": 1.52, "percent_on_the_guest": 38}}, "0": {"nearest_atoms_Å": {"Se": [2.35, 2.35, 2.35, 2.35]}, "guest_off_its_site_Å": 0.01, "largest_move_of_a_host_atom_Å": 0.11, "the_cell's_moment_μB": 0, "highest_filled_orbital": {"eV": 0.87, "percent_on_the_guest": 40}, "lowest_empty_orbital": {"eV": 2.24, "percent_on_the_guest": 40}}, "-2": {"nearest_atoms_Å": {"Se": [2.39, 2.47, 2.48, 2.49, 2.55]}, "guest_off_its_site_Å": 0.45, "largest_move_of_a_host_atom_Å": 1.33, "the_cell's_moment_μB": 2, "moment_on_the_guest_μB": 1.32, "highest_filled_orbital": {"eV": 1.01, "percent_on_the_guest": 31}, "lowest_empty_orbital": {"eV": 2.21, "percent_on_the_guest": 28}}}}, "DD-RSH-CAM": {"moments_and_shares": "Hirshfeld's and Voronoi's, in our DFT code", "nearest_atoms_of_the_replaced_atom_Å": {"Se": [2.36, 2.36, 2.36, 2.36]}, "by_charge": {"+2": {"nearest_atoms_Å": {"Se": [2.31, 2.32, 2.32, 2.32]}, "guest_off_its_site_Å": 0.02, "largest_move_of_a_host_atom_Å": 0.17, "the_cell's_moment_μB": 0, "highest_filled_orbital": {"eV": -0.24, "percent_on_the_guest": 0}, "lowest_empty_orbital": {"eV": 1.22, "percent_on_the_guest": 35}}, "+1": {"nearest_atoms_Å": {"Se": [2.35, 2.35, 2.35, 2.35]}, "guest_off_its_site_Å": 0.01, "largest_move_of_a_host_atom_Å": 0.11, "the_cell's_moment_μB": 1, "moment_on_the_guest_μB": 0.74, "highest_filled_orbital": {"eV": 0.1, "percent_on_the_guest": 24}, "lowest_empty_orbital": {"eV": 1.93, "percent_on_the_guest": 38}}, "0": {"nearest_atoms_Å": {"Se": [2.4, 2.4, 2.4, 2.4]}, "guest_off_its_site_Å": 0.01, "largest_move_of_a_host_atom_Å": 0.1, "the_cell's_moment_μB": 2, "moment_on_the_guest_μB": 1.46, "highest_filled_orbital": {"eV": 0.75, "percent_on_the_guest": 34}, "lowest_empty_orbital": {"eV": 2.44, "percent_on_the_guest": 34}}, "-2": {"nearest_atoms_Å": {"Se": [2.4, 2.47, 2.48, 2.49, 2.56]}, "guest_off_its_site_Å": 0.46, "largest_move_of_a_host_atom_Å": 1.33, "the_cell's_moment_μB": 2, "moment_on_the_guest_μB": 1.44, "highest_filled_orbital": {"eV": 0.94, "percent_on_the_guest": 29}, "lowest_empty_orbital": {"eV": 2.67, "percent_on_the_guest": 27}}}}}, "structure": {"host": {"relaxed_in": "r²SCAN+rVV10", "relaxed_by": "our DFT code", "cell": {"a": 5.793, "c": 9.642}, "sites": [["Ge", "4a", 0, 0, 0], ["Se", "8d", 0.2477, 0.25, 0.125]], "starting_structure": "a calculated one from the Materials Project"}, "defect_in_r²SCAN+rVV10": {"supercell_vectors_Å": [[-11.586, 0.0, 0.0], [0.0, -11.586, 0.0], [-5.793, -5.793, 9.642]], "the_16_nearest_atoms_from_the_guest_by_charge_Å": {"+2": [["Se", 1.45, -1.38, -1.21], ["Se", 1.39, 1.47, 1.19], ["Se", -1.41, -1.44, 1.2], ["Se", -1.44, 1.41, -1.21], ["Ge", 0.05, -3.01, 2.47], ["Ge", -0.08, 3.0, 2.48], ["Ge", -3.0, -0.05, -2.49], ["Ge", 2.99, 0.09, -2.52], ["Se", 1.41, -1.47, 3.63], ["Se", -1.44, 1.46, 3.64], ["Se", -1.47, -1.4, -3.66], ["Se", 1.45, 1.44, -3.68], ["Se", 4.33, -1.43, 1.19], ["Se", 1.46, -4.33, 1.14], ["Se", -4.33, -1.45, -1.17], ["Se", 4.32, 1.47, -1.17]], "+1": [["Se", 1.41, 1.42, 1.25], ["Se", 1.43, -1.4, -1.26], ["Se", -1.43, 1.42, -1.23], ["Se", -1.41, -1.44, 1.24], ["Ge", -2.99, -0.02, -2.45], ["Ge", 0.04, -2.99, 2.45], ["Ge", -0.03, 2.99, 2.47], ["Ge", 3.0, 0.04, -2.46], ["Se", -1.49, -1.42, -3.63], ["Se", 1.44, -1.48, 3.63], ["Se", -1.42, 1.48, 3.65], ["Se", 1.49, 1.44, -3.65], ["Se", 1.44, 4.33, -1.22], ["Se", -1.43, -4.33, -1.22], ["Se", -4.33, 1.44, 1.24], ["Se", -4.35, -1.45, -1.16]], "0": [["Se", 1.42, 1.41, 1.23], ["Se", 1.4, -1.41, -1.27], ["Se", -1.42, 1.44, -1.22], ["Se", -1.43, -1.42, 1.23], ["Ge", -0.01, -2.98, 2.41], ["Ge", -2.98, 0.02, -2.43], ["Ge", 0.01, 2.99, 2.44], ["Ge", 3.0, -0.02, -2.44], ["Se", 1.44, -1.5, 3.59], ["Se", -1.5, -1.42, -3.61], ["Se", -1.43, 1.49, 3.61], ["Se", 1.5, 1.44, -3.62], ["Se", 1.42, 4.33, -1.24], ["Se", 4.34, -1.43, 1.22], ["Se", 1.45, -4.35, 1.15], ["Se", -4.34, 1.43, 1.24]], "-2, not settled": [["Se", 1.41, -1.25, -1.43], ["Se", -1.44, 1.53, -1.18], ["Se", -1.83, -1.54, 0.41], ["Se", 0.73, -0.71, 2.3], ["Se", 1.48, 1.84, 0.86], ["Ge", -0.44, -2.75, 1.9], ["Ge", 0.03, 3.22, 2.09], ["Ge", 2.86, 0.18, -2.7], ["Se", -1.44, 1.71, 3.27], ["Ge", -2.97, 0.34, -2.66], ["Se", -1.54, -1.26, -3.8], ["Se", 1.37, 1.64, -3.86], ["Se", 1.27, -4.14, 0.95], ["Se", 4.3, -1.26, 0.97], ["Se", -1.46, -4.21, -1.61], ["Se", 4.25, 1.66, -1.46]]}}}, "notes": {"on all the methods": ["Charges from +2 to −4 were calculated, in a supercell of 48 atoms whose images lie 11.6 Å apart. There, at one mean-value k-point, away from Γ, VASP relaxed 98 defect structures with PBEsol, and then, with r²SCAN+rVV10, the best at each charge that the defect held. A relaxation stops, often at its first step in the second functional, once it is predicted to gain under 4 meV more in the first or 8 meV in the second (16 after its first step), and that gain is counted. One that runs out of steps may have up to 50 meV left. The size correction (after Kumagai and Oba) uses a static permittivity of 9.4 to 10.5 by axis. Of the structures in PBEsol, 60 began from random distortions, at charges of +2, +1, 0, −1, −2, −3 and −4. Where PBEsol left other forms near the best there, the lowest few were relaxed in r²SCAN+rVV10 too. Last, five in PBEsol began from the best structure of a nearby charge. That stage, with its finds carried to nearby charges, lowered the first supercell's own state by 0.05 eV at −3 and 0.27 eV at −4. Since the first supercell's size can decide between close structures, one more of them, at a charge of −4, was relaxed in r²SCAN+rVV10 in a larger one too. No clearly lower state came of that.", "The search was cut short on the side of more negative charges, so one that isn't counted may be stable near the conduction band.", "Only the nearest neighbours are listed, so longer bonds may be left out.", "Every value leaves out spin–orbit coupling, which in r²SCAN+rVV10 narrows the host's gap by 0.06 eV (4%). It is strong in the 5d shell of W, so any level or spin that involves that shell is less sure.", "The host was relaxed with its symmetry kept. On a coarser k-mesh that both codes took, VASP's gap with the supercell's PAW files differs from our DFT code's in HSE06 by +0.000 eV (+0.0%), and in DD-RSH-CAM by −0.019 eV (−0.7%).", "DD-RSH-CAM's share of exact exchange comes from the electronic permittivity in r²SCAN, and wasn't made self-consistent. Fitted to the screening in the random-phase approximation on r²SCAN's bands, its inverse range is 1.19 Å⁻¹.", "The search can still miss a lower structure. In 91 settled defects of a random sample, twelve further random starting structures at each charge that they held lowered the least energy at some Fermi level by over 0.1 eV in 11, in r²SCAN's first supercell. The median of those falls was 0.4 eV (17% of the gap), and the largest 1.9 eV. Counting unstable charges too, 27 of 424 states fell by over 0.1 eV. This record's values include no such further random structures.", "At a charge of −3 and −4, the stage with random starts replaced the search's earlier state, for a gain of under 0.5 eV. That earlier state may not have gone on to any larger supercell or hybrid, where it could be the lower. ", "To scale any error here, 0.1 eV is 4.2% of this crystal's gap in HSE06. The tests and other runs of ours that the methods' notes cite mostly used earlier builds of the programs."], "on r²SCAN+rVV10": ["Aligned by the mean electrostatic potential, HSE06's valence-band top lies 0.28 eV below r²SCAN+rVV10's, and its conduction-band bottom 0.29 eV above r²SCAN+rVV10's, whose gap is 1.80 eV with the supercell's settings. Unless it is said below, a deep level stays put while those edges move, so its depth changes by that edge's shift.", "With r²SCAN+rVV10, VASP also relaxed the states that are stable or nearly so in a larger supercell, of 96 atoms whose images lie 15.1 Å apart, and corrected them likewise. That changed their energies by −0.05 eV at +2, −0.04 eV at +1, −0.06 eV at 0, 0.00 eV at −1, −0.09 eV at −2, +0.07 eV at −3 and +0.41 eV at −4. The results include those changes, while the structures and the relaxation that follows a capture are the first cell's. Any other charge takes the change of the nearest one that was repeated. Counting from the valence-band top, the first cell alone gave (+2/+1) at 0.20 eV; (+1/0) at 1.02 eV; (0/−1) at 1.68 eV; (−1/−2) at 1.83 eV; (−2/−4) at 2.25 eV.", "The level (0/−2) takes more than one electron at once, but there the charge −1 lies 0.00 eV higher, so near that a negative U isn't shown.", "At a charge of +2, it has 4 Se at 2.34 Å, where Ge had 4 Se at 2.37 Å. At a charge of +1, with one unpaired electron and 67% of the atoms' spin on one W, it has 4 Se at 2.36 Å, where Ge had 4 Se at 2.37 Å. At a charge of 0, it has 4 Se at 2.36 Å, where Ge had 4 Se at 2.37 Å. At a charge of −2, it has 5 Se at 2.37 to 2.52 Å, where Ge had 4 Se at 2.37 Å, and lies 0.4 Å off the site, and one Se atom has moved 1.3 Å towards the defect's site.", "At a charge of −4 it or the atoms near it can rearrange, but the best such structure that was found misses being stable by 0.24 eV where it comes nearest: it has 5 Se at 2.31 to 2.61 Å, where Ge had 4 Se at 2.37 Å, and lies 0.5 Å off the site, and one Se atom has moved 1.3 Å towards the defect's site, and two Se have formed a bond of 2.79 Å.", "At a charge of +1 the defect can capture an electron from the conduction-band bottom, which frees 1.38 eV. The atoms then move, by 1.8 amu^½ Å in mass-weighted distance, and give 0.15 eV to phonons, so the emission peaks at 1.23 eV. Of that relaxation, 0.07 eV is the correction for the cell's size, mostly for the ions' polarisation beyond it. The motion and its forces are only those within the cell. By the forces that set off that motion, the phonons' mean energy is 27 meV, and so the Huang–Rhys factor is 5.4. That makes the band 0.15 eV wide at half its height in the cold, and 0.21 eV at 300 K. The two states' parabolas cross 2.6 eV up, which is the classical barrier to capture without light. Any error in HSE06's gap passes into these energies. Stiff modes rule the phonons' mean energy, so the Huang–Rhys factor is a lower bound. This isn't the light of a transition within W's own d or f shells, which wasn't calculated. In our tests of an earlier version of this method in GaN, emission peaks were 0.15 to 0.9 eV too low, or 4 to 26% of its gap.", "At a charge of −4 at least one starting structure didn't settle, or moved atoms too far out for this cell, and is left out. Where W has a partly filled d or f shell, its levels are less sure, since r²SCAN misplaces such a shell. The spin isn't settled, since in the first supercell, with two unpaired electrons the charge of −2 lies only about 0.02 eV higher than with none. That near the valence-band top, and at so high a charge, (+2/+1) may not lie in the gap at all, given the error of the correction for the cell's size.", "The size correction reaches 1.8 eV in the first supercell, so the energy at a charge of −4 is less sure. The level (+2/+1) lies inside r²SCAN's own valence band, and would leave the gap if it moved with that edge to HSE06's.", "The chemical potentials rest on energies at 0 K in r²SCAN+rVV10, by our DFT code, of the elements, the host and any competing phases, each relaxed within its symmetry and searched for lower magnetic states in small cells. Those phases were picked from lists of known and predicted crystals by earlier calculations and learned potentials' estimates, so one may have been missed. Unmeasured cells that seem to be only the host with a little of the guest weren't counted.", "The formation energy depends only on the difference between the two chemical potentials, and other pairs may give the same."], "on HSE06": ["Our DFT code then relaxed the perfect cell and 13 of the defect's structures in HSE06, on the same lattice but without dispersion forces. The perfect cell's atoms moved by up to 0.02 Å, which gained 0.05 eV, and the defect's structures were given the same moves beforehand. The valence-band top and the gap of 2.44 eV are HSE06's by our DFT code for the crystal's own cell, whose atoms were relaxed likewise, but on a k-mesh and with its symmetry kept. That widened the gap by 0.07 eV.", "At each structure's end our DFT code searched for a lower electronic state, with the net spin free. The atoms were held in that search, so it can miss a state that is lower only once they have moved. For the states that count it found none more than 0.03 eV lower.", "At a charge of 0 the defect was also relaxed from the structure and spin that it has in DD-RSH-CAM, which gave no clearly lower state that it holds tightly. At a charge of −4 the defect was also relaxed from the structure and spin that it has in DD-RSH-CAM, which gave no clearly lower state that it holds tightly.", "With r²SCAN+rVV10, VASP also relaxed the states that are stable or nearly so in a larger supercell, of 96 atoms whose images lie 15.1 Å apart, and corrected them likewise. That changed their energies by −0.05 eV at +2, −0.04 eV at +1, −0.06 eV at 0, 0.00 eV at −1, −0.09 eV at −2, +0.07 eV at −3 and +0.41 eV at −4. HSE06 wasn't run in that cell, and its energies at those charges are given the same changes. Any other charge takes the change of the nearest one that was repeated.", "As the Fermi level rises through the gap, the defect's charge goes from +2 to +1, then 0, then −2. (+2/+1) lies 0.09 eV above the valence-band top and 2.36 eV below the conduction-band bottom. (+1/0) lies 1.03 eV above the valence-band top and 1.42 eV below the conduction-band bottom. (0/−2) lies 1.78 eV above the valence-band top and 0.67 eV below the conduction-band bottom. It takes more than one electron at once, but there the charge −1 lies 0.03 eV higher, so near that a negative U isn't shown.", "Counting from the valence-band top, the study from r²SCAN+rVV10's energies, in HSE06's gap of 2.38 eV on r²SCAN's structure, has (+2/+1) at 0.21 eV; (+1/0) at 1.00 eV; (0/−2) at 1.74 eV.", "At a charge of +2, it has 4 Se at 2.32 Å, where Ge had 4 Se at 2.36 Å. At a charge of +1, with one unpaired electron and 68% of the atoms' spin on one W, it has 4 Se at 2.35 Å, where Ge had 4 Se at 2.36 Å. At a charge of 0, it has 4 Se at 2.35 Å, where Ge had 4 Se at 2.36 Å. At a charge of −2, with two unpaired electrons and 65% of the atoms' spin on one W, it has 5 Se at 2.39 to 2.55 Å, where Ge had 4 Se at 2.36 Å, and lies 0.5 Å off the site, and one Se atom has moved 1.3 Å towards the defect's site.", "At a charge of −4 it can rearrange, but the best such structure that was found misses being stable by 0.50 eV where it comes nearest: it has 5 Se at 2.30 to 2.60 Å, where Ge had 4 Se at 2.36 Å, and lies 0.5 Å off the site, and one Se atom has moved 1.4 Å towards the defect's site, and two Se have formed a bond of 2.79 Å.", "The defect's own relaxation in HSE06 gained 0.02 eV at +2, 0.01 eV at +1, 0.01 eV at 0, 0.02 eV at −1, 0.02 eV at −2, 0.04 eV at −3 and 0.04 eV at −4.", "At a charge of +1 the defect can capture an electron from the conduction-band bottom, which frees 1.42 eV. The atoms then move, by 1.8 amu^½ Å in mass-weighted distance, and give 0.14 eV to phonons, so the emission peaks at 1.28 eV. Of that relaxation, 0.07 eV is the correction for the cell's size, mostly for the ions' polarisation beyond it. The motion and its forces are only those within the cell. They relax too little within the cell for the phonons' energy to be told from noise, but by a classical estimate the band is 0.20 eV wide at half its height at 300 K. As it came, that energy is 27 meV, for a Huang–Rhys factor of 5.0, which is only for information. The two states' parabolas cross 3.0 eV up, which is the classical barrier to capture without light. Any error in HSE06's gap passes into these energies. This isn't the light of a transition within W's own d or f shells, which wasn't calculated. With so little relaxation the barrier can't be told from noise either. This hybrid's light, as it's calculated here, wasn't checked against measurement.", "At a charge of −4 at least one starting structure didn't settle, or moved atoms too far out for this cell, and is left out. Where W has a partly filled d or f shell, its levels are less sure, since its starting structures and spins come from semilocal functionals, and a hybrid too can misplace such a shell. That near the valence-band top, and at so high a charge, (+2/+1) may not lie in the gap at all, given the error of the correction for the cell's size.", "HSE06 often makes so wide a gap too narrow, by a few tenths of an eV or, in the widest, by over 2 eV, so levels may lie further from one edge or both than is given, and one just inside the true gap may be missed."], "on DD-RSH-CAM": ["Our DFT code then relaxed the perfect cell and eleven of the defect's structures in DD-RSH-CAM, on the same lattice but without dispersion forces. The perfect cell's atoms moved by up to 0.02 Å, which gained 0.07 eV, and the defect's structures were given the same moves beforehand. The valence-band top and the gap of 2.85 eV are DD-RSH-CAM's by our DFT code for the crystal's own cell, whose atoms were relaxed likewise, but on a k-mesh and with its symmetry kept. That widened the gap by 0.09 eV. DD-RSH-CAM's share of exact exchange falls from 100% at short range to 14% at long range, which is the inverse of the crystal's electronic permittivity, and is half way between at 0.4 Å.", "At each structure's end our DFT code searched for a lower electronic state, with the net spin free. The atoms were held in that search, so it can miss a state that is lower only once they have moved. For the states that count it found none more than 0.03 eV lower.", "With r²SCAN+rVV10, VASP also relaxed the states that are stable or nearly so in a larger supercell, of 96 atoms whose images lie 15.1 Å apart, and corrected them likewise. That changed their energies by −0.05 eV at +2, −0.04 eV at +1, −0.06 eV at 0, 0.00 eV at −1, −0.09 eV at −2, +0.07 eV at −3 and +0.41 eV at −4. DD-RSH-CAM wasn't run in that cell, and its energies at those charges are given the same changes. Any other charge takes the change of the nearest one that was repeated.", "As the Fermi level rises through the gap, the defect's charge goes from +2 to +1, then 0, then −2. (+2/+1) lies 0.18 eV above the valence-band top and 2.67 eV below the conduction-band bottom. (+1/0) lies 1.20 eV above the valence-band top and 1.65 eV below the conduction-band bottom. (0/−2) lies 2.00 eV above the valence-band top and 0.85 eV below the conduction-band bottom. It takes more than one electron at once (negative U), and there the charge −1 lies 0.12 eV higher.", "Counting from the valence-band top, the study from r²SCAN+rVV10's energies, in HSE06's gap of 2.4 eV, has (+2/+1) at 0.21 eV; (+1/0) at 1.00 eV; (0/−2) at 1.74 eV. That puts (+2/+1) 2.17 eV, (+1/0) 1.38 eV and (0/−2) 0.64 eV below HSE06's conduction-band bottom.", "At a charge of +2, it has 4 Se at 2.32 Å, where Ge had 4 Se at 2.36 Å. At a charge of +1, with one unpaired electron and 72% of the atoms' spin on one W, it has 4 Se at 2.35 Å, where Ge had 4 Se at 2.36 Å. At a charge of 0, with two unpaired electrons and 73% of the atoms' spin on one W, it has 4 Se at 2.40 Å, where Ge had 4 Se at 2.36 Å. At a charge of −2, with two unpaired electrons and 69% of the atoms' spin on one W, it has 5 Se at 2.40 to 2.56 Å, where Ge had 4 Se at 2.36 Å, and lies 0.5 Å off the site, and one Se atom has moved 1.3 Å towards the defect's site.", "At a charge of −4 it can rearrange, but the best such structure that was found misses being stable by 0.45 eV where it comes nearest: it has 5 Se at 2.30 to 2.59 Å, where Ge had 4 Se at 2.36 Å, and lies 0.5 Å off the site, and one Se atom has moved 1.3 Å towards the defect's site.", "The defect's own relaxation in DD-RSH-CAM gained 0.01 eV at +2, 0.01 eV at +1, 0.01 eV at 0, 0.02 eV at −1, 0.03 eV at −2, 0.05 eV at −3 and 0.11 eV at −4.", "At a charge of +1 the defect can capture an electron from the conduction-band bottom, which frees 1.65 eV. The atoms then move, by 3.5 amu^½ Å in mass-weighted distance, and give 0.31 eV to phonons, so the emission peaks at 1.34 eV. Of that relaxation, 0.07 eV is the correction for the cell's size, mostly for the ions' polarisation beyond it. The motion and its forces are only those within the cell. By the forces that set off that motion, the phonons' mean energy is 26 meV, and so the Huang–Rhys factor is 12. That makes the band 0.21 eV wide at half its height in the cold, and 0.31 eV at 300 K. The two states' parabolas cross 1.4 eV up, which is the classical barrier to capture without light. Any error in DD-RSH-CAM's gap passes into these energies. Stiff modes rule the phonons' mean energy, so the Huang–Rhys factor is a lower bound. This isn't the light of a transition within W's own d or f shells, which wasn't calculated. This hybrid's light, as it's calculated here, wasn't checked against measurement.", "At a charge of −4 at least one starting structure didn't settle, or moved atoms too far out for this cell, and is left out. Where W has a partly filled d or f shell, its levels are less sure, since its starting structures and spins come from semilocal functionals, and a hybrid too can misplace such a shell. That near the valence-band top, and at so high a charge, (+2/+1) may not lie in the gap at all, given the error of the correction for the cell's size."]}, "run_times": ["HSE06 single point, with a search for lower states, in our DFT code, 2 runs (48 atoms): 155 to 215 s each on 8 vCPUs (AMD EPYC, Intel Xeon).", "HSE06 relaxation, with a search for lower states, in our DFT code, 14 runs (48 atoms): 243 to 1,984 s each on 8 vCPUs (AMD EPYC, Intel Xeon).", "HSE06 band edges of the host in our DFT code, 2 runs (6 atoms): 14 to 20 s each on 16 vCPUs (AMD EPYC).", "HSE06 relaxation of the host's own cell in our DFT code (6 atoms): 11 s on 8 vCPUs (AMD EPYC).", "DD-RSH-CAM single point, with a search for lower states, in our DFT code, 2 runs (48 atoms): 403 to 1,265 s each on 8 vCPUs (AMD EPYC, Intel Xeon).", "DD-RSH-CAM relaxation, with a search for lower states, in our DFT code, 13 runs (48 atoms): 378 to 1,871 s each on 8 vCPUs (AMD EPYC, Intel Xeon).", "DD-RSH-CAM band edges of the host in our DFT code, 2 runs (6 atoms): 26 to 28 s each on 16 vCPUs (AMD EPYC).", "DD-RSH-CAM relaxation of the host's own cell in our DFT code (6 atoms): 17 s on 8 vCPUs (AMD EPYC).", "HSE06 single point of a reference in our DFT code, 2 runs (1 to 2 atoms): 14 to 20 s each on 8 vCPUs (AMD EPYC).", "r²SCAN+rVV10 single point, with a search for lower states, in our DFT code, 5 runs (48 atoms): 47 to 467 s each on 8 vCPUs (AMD EPYC, Intel Xeon).", "r²SCAN+rVV10 single point of a reference in our DFT code, 2 runs (1 to 2 atoms): 3 s each on 8 vCPUs (AMD EPYC).", "G₀W₀ of the host in our DFT code (6 atoms): 13 s on 16 vCPUs (AMD EPYC).", "G₀W₀ of a doped supercell in our DFT code, 3 runs (48 atoms): 59 to 148 s each on 16 vCPUs (AMD EPYC, Intel Xeon)."]}